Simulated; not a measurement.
{"formula": "Ag5AuTe6", "space_group": "C2/m", "property": "Bader charges", "method": {"name": "r²SCAN+rVV10, with Bader's analysis of the density", "program": "our DFT code", "known_error": "In our tests on over 100 crystals, our DFT code's and VASP's mean charges of an element differed by 0.01 e in the median, and by about 0.3 e at most, in perchlorates, where our DFT code's match a calculation with all the electrons."}, "notes": ["A Bader charge is not an oxidation state: in a salt it's usually smaller, and in an alloy it also counts how the atoms share the space.", "Our own script averages the atoms' charges, and gives any maximum of the density on a bond between two like atoms of a non-metal or metalloid to those atoms.", "Electrons between the atoms, as in an electride, count as an atom's unless the density has a maximum there.", "The values leave out spin–orbit coupling."], "caution": "The crystal's structure or ground state is in some doubt; see the notes after the results.", "structure": {"cell": {"a": 7.061, "b": 12.275, "c": 7.151, "beta": 109.8}, "sites": [["Ag", "2a", 0, 0, 0], ["Ag", "4g", 0, 0.3359, 0], ["Ag", "4h", 0, 0.1688, 0.5], ["Au", "2d", 0, 0.5, 0.5], ["Te", "4i", 0.2589, 0, 0.73], ["Te", "8j", 0.2461, 0.3359, 0.7552]], "relaxed_in": "r²SCAN+rVV10", "starting_structure": "a calculated one from the Alexandria database"}, "values": {"mean_charges_e": {"Ag": 0.18, "Au": -0.2, "Te": -0.12}, "mean_basin_volumes_Å3": {"Ag": 19.5, "Au": 21.6, "Te": 28.7}}, "ground_state": {"method": "r²SCAN+rVV10", "program": "our DFT code", "energy_above_hull_meV_per_atom": 53, "magnetic_order": "none"}, "notes_on_the_results": {"notes": ["The remaining notes are on the crystal's structure and ground state.", "Another structure of this formula, one from Alexandria in space group P-1, lies 6 meV per atom below the crystal."]}, "run_times": {"this_property": ["Our DFT code, r²SCAN+rVV10 single point with Bader charges (12 atoms, 288 k-points): 38 s on 16 vCPUs (Intel Xeon)."]}}